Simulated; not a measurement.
{"formula": "Zr3InC2", "space_group": "P6_3/mmc", "property": "plasma frequency and Fermi velocity", "method": {"name": "r²SCAN", "program": "The DFT code and BoltzTraP2 26.3.1", "known_error": "In our tests on 28 metals, its plasma frequencies missed the measured ones by 13% in the median and were mostly too high, most of all in the magnets Fe and FeSn, at 1.7 and 2.6 times the measured."}, "notes": ["BoltzTraP2 interpolated the bands from 10450 irreducible k-points. The sums over the Fermi surface are at 300 K, without spin–orbit coupling. The plasma frequency is Drude's, unscreened. All electrons are taken to have one mean free path λ, which isn't calculated. Correlations that make electrons heavier are left out."], "caution": "Some of these results are doubtful; see the notes after them.", "structure": {"cell": {"a": 3.363, "c": 20.384}, "sites": [["Zr", "2a", 0, 0, 0], ["Zr", "4f", "1/3", "2/3", 0.1262], ["In", "2b", 0, 0, 0.25], ["C", "4f", "1/3", "2/3", 0.5694]], "relaxed_in": "r²SCAN", "starting_structure": "a calculated one from the Alexandria database"}, "values": {"plasma_frequency_eV": 3.56, "rms_fermi_velocity_1e5_m_per_s": 5.67, "resistivity_times_mean_free_path_1e-16_ohm_m2": 22.8, "lowest_plasma_frequency_eV": 1.89, "highest_plasma_frequency_eV": 4.14, "resistivity_times_mean_free_path_along_best_axis_1e-16_ohm_m2": 17.1, "resistivity_times_mean_free_path_along_worst_axis_1e-16_ohm_m2": 69.6}, "ground_state": {"method": "r²SCAN", "program": "dft", "energy_above_hull_meV_per_atom": 0, "magnetic_order": "none"}, "notes_on_the_results": {"notes": ["The plasma frequency is 4.14 eV in the ab plane and 1.89 along c, with a root mean square of 3.56. On their own k-mesh, these sums have 0.25 states per eV and atom at the Fermi level.", "The resistivity times λ is 17.1 × 10⁻¹⁶ Ω m² in the ab plane and 69.6 along c, with a harmonic mean of 22.8.", "These figures aren't quite converged: between the two densest k-meshes that were used, the lowest, the middle and the highest plasma frequency differ by 0.22, 0.00 and 0.00 eV, and their root mean square by 1%."]}, "run_times": {"this_property": ["r²SCAN single point with band energies (12 atoms, 288 k-points, bands at 48 k-points): 20 s on 4 vCPUs (AMD EPYC).", "r²SCAN single point with band energies, 19 runs (12 atoms, 288 k-points): from 9 s (bands at 126 k-points) to 59 s (bands at 1,742 k-points) on 16 vCPUs (AMD EPYC), summing to 10 min.", "BoltzTraP2, band interpolation and Boltzmann transport, 5 runs (12 atoms): from 4 s (5 bands, 48 irreducible k-points) to 19 s (6 bands, 1,355 irreducible k-points) on 4 vCPUs (AMD EPYC), summing to 41 s.", "BoltzTraP2, band interpolation and Boltzmann transport, 2 runs (12 atoms, 6 bands): 93 s (3,731 irreducible k-points) and 11 min (10,450 irreducible k-points) on 32 vCPUs.", "Together these used 9.5 vCPU-hours."]}}